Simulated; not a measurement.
{"step": "Si2* → 2 Si*", "face": "MnP-type RhSi(011)", "about": "Part of a survey of atoms and small clusters of C, B, Si and P, some with N or O, which a precursor or co-reactant might leave in the thermal atomic layer deposition of RhSi on itself. The slab was cut from the crystal at rev-vdW-DF2's lattice (a = 5.570, b = 3.107, c = 6.393 Å), and is 7.0 Å thick, with its lowest 50% of atoms held and Si outermost. In rev-vdW-DF2 it had the lowest surface energy of 38 endings of 9 low-index faces that aren't polar, each in its smallest cell, at chemical potentials midway between those of the film's equilibria with its two neighbouring solids. In rev-vdW-DF2's tests of this slab with Cl, CO and an adatom, a finer k-mesh than the energies' moved an energy of adsorption by up to 0.02 eV (1.2%), and more held layers by 0.05 eV (3.8%), where the percentages are of those energies' mean size. The film is taken to be this form of the crystal, though it may grow in another, or be amorphous.", "method": "Plane-wave PAW DFT in our DFT code. rev-vdW-DF2 made the structures and vibrations, from starts that learned potentials proposed, and r²SCAN+rVV10, optB88-vdW and RPBE are single points on those structures. optB88-vdW is close kin to rev-vdW-DF2, so their agreement shows little, and RPBE has no dispersion, so it binds large fragments too weakly. A star marks what is adsorbed. Each fragment is alone in its cell on a clean face, where a film that grows is crowded and rough. Energies are electronic, with no zero-point energy unless they say so. The slab is Rh48Si48, with its lowest 48 atoms held, in a cell of 1.58 nm² by 22.5 Å, with a dipole correction. Its k-mesh is 2×2 shifted for structures and 2×2 shifted for energies, which are extrapolated from a Gaussian smearing of 0.2 eV. Each energy had a search for lower electronic states. rev-vdW-DF2's also tested for a magnet, and the other methods have spin only where it found one. Wavenumbers are with the slab held still, so by the reduced mass the stretch of a bond to one of its atoms is too low, by up to about half where that atom is much the lighter. Reactants and products are each at their lowest found, and apart, from runs that aren't among those timed here. Atoms count as bonded within 1.22 times the sum of their covalent radii plus 0.1 Å, and hollows of different stacking aren't told apart.", "search": "The learned potential PET-MAD began 18 scans and 40 guesses with the bonds half made, and refined the lowest, which it also tried at 24 other places. Another learned potential climbed from 32 copies of the lowest tops. DFT tried 3 of the lowest paths, and a lower one may exist. Moves between sites and conformers are taken to be faster than the step. One calculator jumped between all these structures, which is the likely cause of any warning on its trajectory's energy.", "known_errors": ["Against 15 barriers of small molecules on Ru, Rh, Ir and NiAl, derived from measurements (three are those of functionals that match molecular beams, one of them RPBE), the mean absolute error was 0.41 eV (46% of the mean size) in rev-vdW-DF2, 0.50 (55%) in r²SCAN+rVV10, 0.35 (39%) in optB88-vdW and 0.16 (18%) in RPBE. On average rev-vdW-DF2 put the 7 from the gas 0.56 eV (77%) too low, the 5 splittings on the surface 0.29 eV (31%) too low and the 3 recombinations 0.28 eV (22%) too high. In rev-vdW-DF2, 29 differences between them of over 0.2 eV (0.87 on average) were 58% off, and 86% had the right sign. So rev-vdW-DF2 missed our pass mark (0.2 eV and 25%, with differences under 50% off and 85% right in sign). RPBE met it. Trends between faces are barely tested. No measured case had a halogen, a precursor or a large ligand, or was on Mo or a silicide.", "No measured case had B, Si, P, a bare cluster or a C–C scission, and the error in an energy of formation grows with each atom.", "A random 162 steps were searched again on PET-MAD alone, about three times as hard and from another seed. In rev-vdW-DF2 its top was over 0.1 eV lower (about 14% of a typical barrier) in 24, and that much higher in 11. Only 10 of the lower ones were converged saddles that lead to the products, and those were at most 0.5 eV lower.", "As a test of the program alone, VASP made r²SCAN+rVV10 single points on the same structures for 1099 steps of smaller fragments without spin. Its barriers differed from our DFT code's by a mean 0.004 eV (0.6% of their mean size), and by at most 0.03."], "outcome": "The top is a saddle that was converged on DFT's forces, with a negative curvature along its mode. DFT relaxations from its two sides gave the structures before and after it. Those could stop at 0.05 eV/Å, so either may be a shelf and no true minimum.", "top_above_the_reactants_eV": {"rev-vdW-DF2": 0.09, "r²SCAN+rVV10": 0.12, "optB88-vdW": 0.1, "RPBE": 0.07, "range": "0.05 eV, of values near zero (0.03 eV without RPBE)"}, "reaction_energy_eV": {"rev-vdW-DF2": -0.46, "r²SCAN+rVV10": -0.5, "optB88-vdW": -0.49, "RPBE": -0.59, "range": "0.13 eV, 25% of their mean size (0.04 eV without RPBE)", "signs": "agree"}, "rates": {"about": "By transition-state theory, at kT/h over the highest in free energy of the top and the two sides, with no tunnelling, diffusion or count of equivalent paths. Where two fragments meet, a constant is per site, and is to be multiplied by both coverages. The adsorbate's atoms vibrate harmonically on a rigid slab, with imaginary modes and those under 50 cm⁻¹ raised to that, which understates the entropy of what is loosely bound.", "°C": [200, 300, 400], "forward": {"rev-vdW-DF2_zero_point_change_to_the_top_eV": -0.01, "rev-vdW-DF2_prefactor_over_the_top_at_300_°C_per_s": "4.0e+12", "log10_rate_constant_per_s": {"rev-vdW-DF2": [11.8, 12.0, 12.1], "r²SCAN+rVV10": [11.5, 11.7, 11.8], "optB88-vdW": [11.7, 11.9, 12.0], "RPBE": [12.0, 12.1, 12.2], "range": [0.5, 0.4, 0.4], "range_without_RPBE": [0.3, 0.3, 0.3]}}, "backward": {"rev-vdW-DF2_zero_point_change_to_the_top_eV": -0.01, "rev-vdW-DF2_prefactor_over_the_top_at_300_°C_per_s": "4.8e+12", "log10_rate_constant_per_s": {"rev-vdW-DF2": [7.0, 8.0, 8.7], "r²SCAN+rVV10": [6.3, 7.4, 8.2], "optB88-vdW": [6.5, 7.6, 8.4], "RPBE": [5.8, 7.0, 7.9], "range": [1.2, 1.0, 0.8], "range_without_RPBE": [0.7, 0.6, 0.5]}}}, "in_rev-vdW-DF2": {"apart": {"Si2*": "Si to 2 Rh; Si to 3 Rh and 2 Si", "Si*": "Si to 4 Rh and 2 Si"}, "along_the_path": {"before": {"eV_against_the_top_on_the_structures_mesh": -0.09, "parting_Si1–Si2_Å": 2.45, "bonded": "Si to 2 Rh; Si to 3 Rh and 2 Si"}, "top": {"eV_against_the_top_on_the_structures_mesh": 0.0, "parting_Si1–Si2_Å": 2.73, "bonded": "Si to 2 Rh and 1 Si; Si to 3 Rh and 2 Si"}, "after": {"eV_against_the_top_on_the_structures_mesh": -0.43, "parting_Si1–Si2_Å": 3.77, "bonded": "Si to 4 Rh and 2 Si (×2)"}}, "at_the_top": {"bonds_to_the_slab_Å": {"Si1–Rh(s)": [2.4, 2.44], "Si1–Si(s)": [2.88], "Si2–Rh(s)": [2.47, 2.59, 2.63], "Si2–Si(s)": [2.56, 2.57]}, "own_bonds_Å": {"Si1–Si2": 2.73}, "bader_charge_e": 0.78, "bader_charges_e": {"Si1": 0.47, "Si2": 0.3}, "work_function_eV": {"clean": 4.84, "with_it": 4.79}, "d_band_centre_of_the_bonded_atoms_when_clean_eV": -2.06, "largest_move_of_a_slab_atom_Å": 0.24, "wavenumbers_cm-1": "91i 154 179 198 265 299", "structure_Å": "Si1 0.00 0.00 1.32; Si2 -1.38 -2.33 0.99; Rh(s) 0.99 -1.11 -0.57; Rh(s) -1.65 -0.20 -0.46; Si(s) -1.41 2.20 0.09; Si(s) -1.01 -2.29 -1.54; Rh(s) -3.29 -2.60 -0.55; Rh(s) -1.26 -4.52 -0.46; Si(s) 0.79 -3.42 0.18"}}, "run_times": ["a search for a fragment's poses with the learned potential PET-MAD (98 atoms): 144 s on 16 vCPUs (AMD EPYC).", "a search for a step's saddles with the learned potential PET-MAD (98 atoms): 448 s on 16 vCPUs (AMD EPYC).", "rev-vdW-DF2 search for a saddle and its ends in our DFT code, with the learned potential PET-MAD choosing the steps, 2 runs (98 atoms): 454 to 998 s each on 16 vCPUs (AMD EPYC, Intel Xeon).", "rev-vdW-DF2 relaxation of a slab in our DFT code (96 atoms): 34 s on 16 vCPUs (AMD EPYC).", "rev-vdW-DF2 single point on a slab in our DFT code, with a search for lower electronic states, 3 runs (96 to 98 atoms): 20 to 276 s each on 16 vCPUs (AMD EPYC).", "r²SCAN+rVV10 single point on a slab in our DFT code, with a search for lower electronic states, 2 runs (96 to 98 atoms): 98 to 174 s each on 16 vCPUs (AMD EPYC, Intel Xeon).", "optB88-vdW single point on a slab in our DFT code, with a search for lower electronic states, 2 runs (96 to 98 atoms): 34 to 53 s each on 16 vCPUs (AMD EPYC, Intel Xeon).", "RPBE single point on a slab in our DFT code, with a search for lower electronic states, 2 runs (96 to 98 atoms): 19 to 28 s each on 16 vCPUs (AMD EPYC).", "searches for saddles and their ends with a learned potential, and not DFT (98 atoms): 18 s on one shared H100.", "rev-vdW-DF2 force constants of an adsorbate by finite differences in our DFT code (98 atoms): 206 s on 16 vCPUs (AMD EPYC)."]}